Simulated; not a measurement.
{"formula": "RuSi", "space_group": "P2_13", "property": "a dopant's or impurity's charge states, levels and formation energy", "of": {"defect": "interstitial Au"}, "series": ["Guests between the atoms in RuSi (P2_13)", "Au between the atoms in different crystals"], "results": {"r²SCAN": {"method": {"name": "r²SCAN supercell at one k-point, searched from several starting structures in PBEsol, corrected for its size, and set against HSE06's band edges, with the energies of the states that are stable or nearly so from a larger supercell of 160 atoms at four k-points", "program": "VASP 6.6.1 for the supercells and the alignment of the band edges, and our DFT code for the host's permittivities, gap in HSE06 and competing phases, with our own scripts for the search, the relaxations and the size correction", "known_error": "As it's run here, against 10 measured levels of interstitials (all in Si or Ge), this method was 0.08 eV off on average, or 7% of the gap (18% at worst), where guessing mid-gap is 27% off. Any that it didn't find in the gap (2) count as at its edge. That passed our mark. As it's run here, against 33 measured levels of 4d and 5d metals on a site (21 in Si or Ge), this method was 0.18 eV off on average, or 14% of the gap (35% at worst), and mostly too high, where guessing mid-gap is 26% off. Any that it didn't find in the gap (5) count as at its edge. That passed our mark. For impurities of all sorts it missed our pass mark in Ge, since it lacked over a fifth of the levels and it often mistook the change from one guest to another: 29 levels were 24% of the gap off on average, and mostly too high. The tests of the method as it's run here weren't blind: the calculation, and our rules for which values count, were refined after results on those cases had been seen, though nothing was fitted to them. Formation energies were checked only for 8 interstitial 3d metals in Si, and were 0.43 eV (16%) from measured ones on average, and mostly too low.", "formation_energies": "They are VASP's, all lowered by 0.13 eV, which is our DFT code's difference from it on single points at a charge of +1, each with its own elements. That is because VASP's PAW files here are lighter."}, "values": {"host_band_gap_in_HSE06_eV": 0.74, "stable_charges": [1, 0, -1], "transition_levels": [{"charges": "+1/0", "above_valence_band_eV": 0.38, "below_conduction_band_eV": 0.36}, {"charges": "0/-1", "above_valence_band_eV": 0.48, "below_conduction_band_eV": 0.26}], "formation_energy_with_fermi_level_at_valence_band_top_eV": {"+2": 6.47, "+1": 6.41, "0": 6.78, "-1": 7.27}, "formation_energy_with_fermi_level_in_mid_gap_eV": 6.78, "growth_for_these_energies": {"favours_the_defect": "most", "chemical_potentials_from_elements_at_0_K_eV": {"Au": 0.0}, "in_equilibrium_with": ["elemental Au"]}, "unpaired_electrons": {"+1": 0, "0": 1, "-1": 0}, "capture_of_a_carrier": {"check_of_the_relaxation_energy": {"method": "r²SCAN in VASP, on its own structures, corrected for each cell's size", "in_the_first_supercell_at_one_k_point_eV": 0.05, "in_160_atoms_with_four_k_points_eV": 0.05, "doubt": "With the atoms held in the first supercell, that method's carrier may be mixed with its band, so that value isn't settled."}, "charge_before": 0, "captures": "hole", "zero_phonon_line_eV": 0.38, "relaxation_energy_eV": null, "mean_phonon_energy_meV": null, "huang_rhys_factor": null, "classical_barrier_to_nonradiative_capture_eV": null, "emission_peak_if_radiative_eV": null, "emission_width_at_300_K_eV": null}}, "bader_charges": {"method": "Bader's partition of r²SCAN's density in our DFT code, on VASP's structures and spins, in units of e. They are usually much smaller than formal charges.", "by_the_cell's_charge": {"+1": {"guest": -1.7, "nearest_neighbours": [{"element": "Ru", "count": 3, "mean_charge": -0.8, "in_the_perfect_crystal": -0.77}, {"element": "Si", "count": 3, "mean_charge": 1.15, "in_the_perfect_crystal": 0.77}]}, "0": {"guest": -1.82, "nearest_neighbours": [{"element": "Ru", "count": 4, "mean_charge": -0.78, "in_the_perfect_crystal": -0.77}, {"element": "Si", "count": 3, "mean_charge": 1.17, "in_the_perfect_crystal": 0.77}]}, "−1": {"guest": -1.75, "nearest_neighbours": [{"element": "Ru", "count": 3, "mean_charge": -0.84, "in_the_perfect_crystal": -0.77}, {"element": "Si", "count": 3, "mean_charge": 1.13, "in_the_perfect_crystal": 0.77}]}}}, "second_code": {"method": "Our DFT code repeated the stable states in r²SCAN as single points on VASP's structures and spins, with its own PAW files and its own energies of the elements. It then searched each for a lower electronic state, with the spin free and the atoms held. The structures, the band edges, any change in a larger supercell and any hydrogen-like estimate are taken from the first calculation, so those aren't checked.", "levels_above_valence_band": {"(+1/0)": {"VASP_eV": 0.38, "dft_eV": 0.37, "difference_as_percent_of_the_gap": -0.9}, "(0/−1)": {"VASP_eV": 0.48, "dft_eV": 0.47, "difference_as_percent_of_the_gap": -2.6}}, "formation_energy_from_the_elements_in_mid_gap": {"VASP_eV": 6.91, "dft_eV": 6.78, "difference_as_percent": -1.9}, "search_by_charge": {"+1": "It found no state more than 0.05 eV lower.", "0": "It found no state more than 0.05 eV lower.", "−1": "It found no state more than 0.05 eV lower."}}}, "HSE06": {"method": {"name": "HSE06 supercell at one k-point, with the atoms relaxed from where r²SCAN left them after a search in PBEsol, and corrected for its size, with r²SCAN's changes of energy in a larger supercell of 160 atoms at four k-points", "program": "Our DFT code, after the semilocal runs in VASP 6.6.1, with our own scripts for the search, the relaxations and the size correction", "known_error": "As it's run here, against 9 measured levels of interstitials (all in Si or Ge), this method was 0.13 eV off on average, or 12% of the gap (28% at worst), where guessing mid-gap is 26% off. Any that it didn't find in the gap (2) count as at its edge. That missed our pass mark, since it lacked over a fifth of the levels. It gave no value for 1 more. As it's run here, against 33 measured levels of 4d and 5d metals on a site (21 in Si or Ge), this method was 0.12 eV off on average, or 10% of the gap (32% at worst), and mostly too high, where guessing mid-gap is 26% off. Any that it didn't find in the gap (6) count as at its edge. That passed our mark. For impurities of all sorts it missed our pass mark in Ge, since it lacked over a fifth of the levels and it often mistook the change from one guest to another: 30 levels were 24% of the gap off on average, and mostly too high. The tests of the method as it's run here weren't blind: the calculation, and our rules for which values count, were refined after results on those cases had been seen, though nothing was fitted to them."}, "values": {"host_band_gap_eV": 0.74, "stable_charges": [1, 0, -1], "further_charges_may_be_stable": true, "transition_levels": [{"charges": "+1/0", "above_valence_band_eV": 0.24, "below_conduction_band_eV": 0.5}, {"charges": "0/-1", "above_valence_band_eV": 0.45, "below_conduction_band_eV": 0.29}], "capture_of_a_carrier": {"check_of_the_relaxation_energy": {"method": "r²SCAN in VASP, on its own structures, corrected for each cell's size", "in_the_first_supercell_at_one_k_point_eV": 0.04, "in_160_atoms_with_four_k_points_eV": 0.05}, "charge_before": -1, "captures": "hole", "zero_phonon_line_eV": 0.45, "relaxation_energy_eV": 0.09, "mean_phonon_energy_meV": null, "huang_rhys_factor": null, "classical_barrier_to_nonradiative_capture_eV": null, "emission_peak_if_radiative_eV": 0.36, "emission_width_at_300_K_eV": 0.16}}}, "DD-RSH-CAM": {"method": {"name": "DD-RSH-CAM supercell at one k-point, with the atoms relaxed from where r²SCAN left them after a search in PBEsol, and corrected for its size, with r²SCAN's changes of energy in a larger supercell of 160 atoms at four k-points", "program": "Our DFT code, after the semilocal runs in VASP 6.6.1, with our own scripts for the search, the relaxations and the size correction", "known_error": "As it's run here, against 9 measured levels of interstitials (all in Si or Ge), this method was 0.23 eV off on average, or 20% of the gap (54% at worst), and mostly too high, where guessing mid-gap is 26% off. Any that it didn't find in the gap (2) count as at its edge. That missed our pass mark, since it lacked over a fifth of the levels. It gave no value for 1 more. As it's run here, against 31 measured levels of 4d and 5d metals on a site (21 in Si or Ge), this method was 0.17 eV off on average, or 13% of the gap (32% at worst), and mostly too high, where guessing mid-gap is 25% off. Any that it didn't find in the gap (6) count as at its edge. That passed our mark. It gave no value for 2 more. For impurities of all sorts it missed our pass mark in Ge, since it lacked over a fifth of the levels and it often mistook the change from one guest to another: 30 levels were 23% of the gap off on average, and mostly too high. The tests of the method as it's run here weren't blind: the calculation, and our rules for which values count, were refined after results on those cases had been seen, though nothing was fitted to them."}, "values": {"host_band_gap_eV": 0.47, "stable_charges": [1, 0, -1], "transition_levels": [{"charges": "+1/0", "above_valence_band_eV": 0.09, "below_conduction_band_eV": 0.38}, {"charges": "0/-1", "above_valence_band_eV": 0.25, "below_conduction_band_eV": 0.22}], "capture_of_a_carrier": {"check_of_the_relaxation_energy": {"method": "r²SCAN in VASP, on its own structures, corrected for each cell's size", "in_the_first_supercell_at_one_k_point_eV": 0.04, "in_160_atoms_with_four_k_points_eV": 0.05}, "charge_before": -1, "captures": "hole", "zero_phonon_line_eV": 0.25, "relaxation_energy_eV": null, "mean_phonon_energy_meV": null, "huang_rhys_factor": null, "classical_barrier_to_nonradiative_capture_eV": null, "emission_peak_if_radiative_eV": null, "emission_width_at_300_K_eV": null}}}}, "agreement": "The functionals r²SCAN, HSE06 and DD-RSH-CAM agree that this defect can turn positive (a donor level) or negative (an acceptor level), and that it is stable at a charge of +1, 0 and −1. A level counts here however deep it is, and needn't dope the crystal. Further charges may be stable in HSE06. Of the levels that can be compared, (+1/0) differs most: r²SCAN, HSE06 and DD-RSH-CAM put it 51%, 32% and 19% of the way up their gaps, and differ by 32% of the gap. These results aren't independent: the hybrids start from r²SCAN's structures and spins, or from each other's, and try no other charge, and r²SCAN takes HSE06's band edges.", "formation_energy_from_the_elements_in_mid_gap": {"about": "The guest comes from its element at 0 K, and any atom that it replaces returns to its own, so no compound limits their chemical potentials. The Fermi level is in the middle of HSE06's gap, and each method has its own lowest charge there. The elements have r²SCAN's structures and magnetic orders in each method, but for weak moments and moves worth under 0.05 eV, and any change that r²SCAN found in a larger supercell is added in each. Unless it's noted otherwise, the r²SCAN and rev-vdW-DF2 values are VASP's, shifted by our DFT code's difference from it on single points in r²SCAN. The HSE06 value comes from the same code and supercells as its levels, with no dispersion forces. The rev-vdW-DF2 value comes from single points in VASP on r²SCAN's structures and spins, at each charge within 0.5 eV of the lowest in r²SCAN. HSE06's and rev-vdW-DF2's formation energies haven't been checked against measurements. The charge in mid-gap is +1 in r²SCAN, 0 in HSE06, 0 in rev-vdW-DF2.", "r²SCAN": {"program": "VASP, shifted towards our DFT code", "charge": 1, "energy_eV": 6.78}, "HSE06": {"program": "our DFT code", "charge": 0, "energy_eV": 7.04, "by_charge_with_fermi_level_at_valence_band_top_eV": {"+1": 6.8, "0": 7.04, "−1": 7.5}}, "rev-vdW-DF2": {"program": "VASP, shifted towards our DFT code", "charge": 0, "energy_eV": 6.8}, "agreement": {"on_the_sign": "they agree", "spread_eV": 0.26, "spread_as_percent_of_the_mean_size": 4}}, "explaining_quantities": {"about": "These are for the first supercell, and the charges that came out stable, except those whose energy is only an estimate. Each functional relaxes from the last one's structure, and stops once it's predicted to gain under 8 meV more (16 in r²SCAN, after its first step), so distances may be a few hundredths of an Å off its own minimum, or still the last one's. One k-point can split bonds that should be equal, by as much as 6% for a soft centre in a narrow gap, and so a splitting of that size doesn't show a real distortion. A guest's move off its site may be false too. Orbitals are Kohn–Sham ones at the supercell's one k-point, which misses the band edges, and count from that functional's own valence-band top with no correction for the cell's charge, so they aren't transition levels. The nearest atoms needn't all be bonded.", "host_band_edges_on_r²SCAN's_structure_with_the_mean_potentials_aligned": {"r²SCAN": {"valence_band_top_eV": 0.0, "conduction_band_bottom_eV": 0.29}, "HSE06": {"valence_band_top_eV": -0.31, "conduction_band_bottom_eV": 0.43}}, "host_static_permittivity_in_r²SCAN_principal_values": [49.6, 49.6, 49.6], "r²SCAN": {"moments_and_shares": "within VASP's atomic spheres", "by_charge": {"+1": {"nearest_atoms_Å": {"Si": [2.22, 2.24, 2.24], "Ru": [2.46, 2.61, 2.63, 2.71, 2.72, 2.76]}, "largest_move_of_a_host_atom_Å": 0.97, "the_cell's_moment_μB": 0, "highest_filled_orbital": {"eV": -0.02, "percent_on_the_guest": 2}, "lowest_empty_orbital": {"eV": 0.14, "percent_on_the_guest": 0}}, "0": {"nearest_atoms_Å": {"Si": [2.22, 2.22, 2.22], "Ru": [2.45, 2.65, 2.69, 2.7, 2.75]}, "largest_move_of_a_host_atom_Å": 0.68, "the_cell's_moment_μB": 1, "moment_on_the_guest_μB": 0.0, "highest_filled_orbital": {"eV": 0.05, "percent_on_the_guest": 1}, "lowest_empty_orbital": {"eV": 0.18, "percent_on_the_guest": 0}}, "-1": {"nearest_atoms_Å": {"Si": [2.21, 2.23, 2.24], "Ru": [2.47, 2.63, 2.64, 2.72, 2.74, 2.76]}, "largest_move_of_a_host_atom_Å": 0.93, "the_cell's_moment_μB": 0, "highest_filled_orbital": {"eV": 0.11, "percent_on_the_guest": 0}, "lowest_empty_orbital": {"eV": 0.28, "percent_on_the_guest": 0}}}}, "HSE06": {"moments_and_shares": "Hirshfeld's and Voronoi's, in our DFT code", "by_charge": {"+2": {"is_settled": false, "nearest_atoms_Å": {"Si": [2.21, 2.24, 2.24], "Ru": [2.47, 2.59, 2.61, 2.7, 2.71, 2.76]}, "largest_move_of_a_host_atom_Å": 0.96, "the_cell's_moment_μB": 1, "moment_on_the_guest_μB": 0.03, "highest_filled_orbital": {"eV": -0.08, "percent_on_the_guest": 2}, "lowest_empty_orbital": {"eV": 0.31, "percent_on_the_guest": 3}}, "+1": {"nearest_atoms_Å": {"Si": [2.21, 2.23, 2.24], "Ru": [2.46, 2.61, 2.63, 2.71, 2.71]}, "largest_move_of_a_host_atom_Å": 0.95, "the_cell's_moment_μB": 0, "highest_filled_orbital": {"eV": -0.08, "percent_on_the_guest": 2}, "lowest_empty_orbital": {"eV": 0.57, "percent_on_the_guest": 0}}, "0": {"nearest_atoms_Å": {"Si": [2.21, 2.21, 2.22], "Ru": [2.46, 2.65, 2.69, 2.69, 2.75]}, "largest_move_of_a_host_atom_Å": 0.67, "the_cell's_moment_μB": 1, "moment_on_the_guest_μB": -0.01, "highest_filled_orbital": {"eV": -0.04, "percent_on_the_guest": 2}, "lowest_empty_orbital": {"eV": 0.65, "percent_on_the_guest": 0}}, "-1": {"nearest_atoms_Å": {"Si": [2.21, 2.23, 2.23], "Ru": [2.48, 2.63, 2.63, 2.72, 2.74, 2.76]}, "largest_move_of_a_host_atom_Å": 0.92, "the_cell's_moment_μB": 0, "highest_filled_orbital": {"eV": 0.13, "percent_on_the_guest": 0}, "lowest_empty_orbital": {"eV": 0.69, "percent_on_the_guest": 1}}}}, "DD-RSH-CAM": {"moments_and_shares": "Hirshfeld's and Voronoi's, in our DFT code", "by_charge": {"+1": {"nearest_atoms_Å": {"Si": [2.22, 2.24, 2.25], "Ru": [2.46, 2.62, 2.64, 2.71, 2.72]}, "largest_move_of_a_host_atom_Å": 0.97, "the_cell's_moment_μB": 0, "highest_filled_orbital": {"eV": -0.06, "percent_on_the_guest": 2}, "lowest_empty_orbital": {"eV": 0.29, "percent_on_the_guest": 0}}, "0": {"nearest_atoms_Å": {"Si": [2.22, 2.22, 2.23], "Ru": [2.45, 2.66, 2.7, 2.7, 2.75]}, "largest_move_of_a_host_atom_Å": 0.68, "the_cell's_moment_μB": 1, "moment_on_the_guest_μB": -0.01, "highest_filled_orbital": {"eV": -0.02, "percent_on_the_guest": 1}, "lowest_empty_orbital": {"eV": 0.37, "percent_on_the_guest": 0}}, "-1": {"nearest_atoms_Å": {"Si": [2.22, 2.24, 2.24], "Ru": [2.48, 2.64, 2.65, 2.72, 2.74, 2.77]}, "largest_move_of_a_host_atom_Å": 0.93, "the_cell's_moment_μB": 0, "highest_filled_orbital": {"eV": 0.05, "percent_on_the_guest": 0}, "lowest_empty_orbital": {"eV": 0.42, "percent_on_the_guest": 0}}}}}, "structure": {"host": {"relaxed_in": "r²SCAN", "relaxed_by": "our DFT code", "cell": {"a": 4.705}, "sites": [["Ru", "4a", 0.1206, 0.1206, 0.1206], ["Si", "4a", 0.4124, 0.4124, 0.4124]], "starting_structure": "a calculated one from the Materials Project"}, "defect_in_r²SCAN": {"supercell_vectors_Å": [[0.0, -4.705, -9.41], [-9.41, 0.0, 4.705], [-4.705, 9.41, 0.0]], "the_16_nearest_atoms_from_the_guest_by_charge_Å": {"+1": [["Si", -1.84, 0.3, -1.2], ["Si", 0.43, -1.35, 1.73], ["Si", 1.5, 1.66, 0.05], ["Ru", 1.63, -1.38, -1.21], ["Ru", -2.23, -0.12, 1.37], ["Ru", -1.03, 2.42, 0.07], ["Ru", 0.35, 1.23, -2.39], ["Ru", -0.95, -2.55, 0.02], ["Ru", 0.33, 1.17, 2.48], ["Ru", 2.64, -0.18, 1.3], ["Si", 0.45, -1.03, -3.27], ["Si", -1.92, 2.11, 2.31], ["Si", 1.27, -3.45, -0.12], ["Si", 3.67, -0.27, -0.89], ["Si", -3.5, 1.45, 0.09], ["Ru", -3.39, -1.31, -1.11]], "0": [["Si", -1.81, 0.03, -1.29], ["Si", 1.33, 1.77, 0.13], ["Si", 0.03, -1.37, 1.75], ["Ru", 1.41, -1.47, -1.36], ["Ru", -1.21, 2.36, -0.08], ["Ru", 0.18, 1.19, 2.41], ["Ru", -2.38, -0.2, 1.24], ["Ru", 0.15, 1.14, -2.5], ["Ru", 2.5, -0.22, 1.21], ["Ru", -1.15, -2.55, -0.13], ["Si", 0.27, -1.09, -3.4], ["Si", 3.45, -0.31, -1.01], ["Si", -2.11, 2.05, 2.17], ["Si", 1.06, -3.51, -0.24], ["Si", -3.65, 1.32, -0.13], ["Si", 0.18, 3.63, 1.41]], "-1": [["Si", -1.85, 0.25, -1.2], ["Si", 0.37, -1.34, 1.75], ["Si", 1.48, 1.68, 0.04], ["Ru", 1.62, -1.4, -1.23], ["Ru", -2.25, -0.15, 1.35], ["Ru", -1.08, 2.41, 0.04], ["Ru", 0.38, 1.2, -2.41], ["Ru", -0.97, -2.56, -0.01], ["Ru", 0.3, 1.2, 2.46], ["Ru", 2.61, -0.18, 1.28], ["Si", 0.44, -1.05, -3.29], ["Si", -1.95, 2.1, 2.29], ["Si", 1.25, -3.45, -0.14], ["Si", 3.65, -0.29, -0.9], ["Si", -3.51, 1.45, 0.07], ["Ru", -3.43, -1.32, -1.13]]}}}, "notes": {"on all the methods": ["Charges from +3 to −1 were calculated, in a supercell of 72 atoms whose images lie 10.5 Å apart. There, at one mean-value k-point, away from Γ, VASP relaxed 124 defect structures with PBEsol, and then, with r²SCAN, the best at each charge that the defect held. A relaxation stops, often at its first step in the second functional, once it is predicted to gain under 4 meV more in the first or 8 meV in the second (16 after its first step), and that gain is counted. One that runs out of steps may have up to 50 meV left. The size correction (after Kumagai and Oba) uses a static permittivity of 50. Across a direct gap of only 0.43 eV that permittivity may be too large, and so the correction too small. Of the structures in PBEsol, 96 began from random places, at charges of +2, +1, 0 and −1, and 29 of these came to no usable end. An earlier best structure at each such charge was also relaxed further in PBEsol, towards a tolerance of 0.2 meV. Where PBEsol left other forms near the best there, the lowest few were relaxed in r²SCAN too. That stage found no clearly lower state that is counted.", "Only its likeliest places and some random ones were calculated, so a lower one may have been missed.", "A guest that takes a host atom's site, and leaves that atom between the others, can count as this defect too, but the search often misses such forms. The values aren't compared with those of the two as separate defects, which may cost less.", "Only the nearest neighbours are listed, so longer bonds may be left out.", "Every value leaves out spin–orbit coupling, which in r²SCAN narrows the host's gap by 0.07 eV (25%). It is strong in the 5d shell of Au, so any level or spin that involves that shell is less sure.", "The host was relaxed with its symmetry kept. On a coarser k-mesh that both codes took, VASP's gap with the supercell's PAW files differs from our DFT code's in HSE06 by −0.002 eV (−0.3%), and in DD-RSH-CAM by −0.002 eV (−0.4%).", "DD-RSH-CAM's share of exact exchange comes from the electronic permittivity in r²SCAN, and wasn't made self-consistent. Fitted to the screening in the random-phase approximation on r²SCAN's bands, its inverse range is 1.54 Å⁻¹.", "The search can still miss a lower structure. In 91 settled defects of a random sample, twelve further random starting structures at each charge that they held lowered the least energy at some Fermi level by over 0.1 eV in 11, in r²SCAN's first supercell. The median of those falls was 0.4 eV (17% of the gap), and the largest 1.9 eV. Counting unstable charges too, 27 of 424 states fell by over 0.1 eV. This record's search had one more round than was tested there, and how often that still misses a structure wasn't measured.", "To scale any error here, 0.1 eV is 13% of this crystal's gap in HSE06. The tests and other runs of ours that the methods' notes cite mostly used earlier builds of the programs."], "on r²SCAN": ["Aligned by the mean electrostatic potential, HSE06's valence-band top lies 0.31 eV below r²SCAN's, and its conduction-band bottom 0.14 eV above r²SCAN's, whose gap is 0.29 eV with the supercell's settings. Unless it is said below, a deep level stays put while those edges move, so its depth changes by that edge's shift.", "With r²SCAN, VASP also relaxed the states that are stable or nearly so in a larger supercell, of 160 atoms whose images lie 14.1 Å apart, and corrected them likewise. That changed their energies by −0.10 eV at +2, −0.11 eV at +1, −0.11 eV at 0 and −0.12 eV at −1. In that cell they and the perfect crystal were last relaxed with four k-points in place of one, which by itself changed their energies by up to 0.02 eV, except that a state with a trapped or a widely spread carrier kept one, and takes that change from a state without it. The results include those changes, while the structures and the relaxation that follows a capture are the first cell's. Any other charge takes the change of the nearest one that was repeated. Counting from the valence-band top, the first cell alone gave (+1/0) at 0.38 eV; (0/−1) at 0.49 eV. A still larger cell might move the formation energy by up to as much again, either way.", "At a charge of +1, it has 3 Si at 2.22 to 2.24 Å and 3 Ru at 2.46 to 2.63 Å, and one Si atom has moved 1.0 Å away from it. At a charge of 0, with one unpaired electron and 42% of the atoms' spin on three Ru, it has 3 Si at 2.22 Å and 4 Ru at 2.45 to 2.70 Å. At a charge of −1, it has 3 Si at 2.23 Å and 3 Ru at 2.47 to 2.64 Å, and one Si atom has moved 0.9 Å away from it.", "At a charge of 0 the defect can capture a hole from the valence-band top, which frees 0.38 eV. The atoms then move, by 4.9 amu^½ Å in mass-weighted distance. Any error in HSE06's gap passes into these energies. With the atoms held, the captured hole's level lies near its band as the supercell's own run has that, which needn't be at the edge from which these energies count. So it may be mixed with that band's states, which would weaken the forces, and the relaxation energy, the phonons' energy, the Huang–Rhys factor, the barrier and any emission aren't settled. This isn't the light of a transition within Au's own d or f shells, which wasn't calculated. In our tests of an earlier version of this method in GaN, emission peaks were 0.15 to 0.9 eV too low, or 4 to 26% of its gap.", "Where Au has a partly filled d or f shell, its levels are less sure, since r²SCAN misplaces such a shell.", "At a charge of +2, where it isn't stable, the last carriers may be the band's own, which only so small a cell holds near the defect. The charge 0 is stable by only 0.05 eV, which is within this method's error, so it may not be stable at all.", "The chemical potentials rest on energies at 0 K in r²SCAN, by our DFT code, of the elements, the host and any competing phases, each relaxed within its symmetry and searched for lower magnetic states in small cells. Those phases were picked from lists of known and predicted crystals by earlier calculations and learned potentials' estimates, so one may have been missed. Unmeasured cells that seem to be only the host with a little of the guest weren't counted."], "on HSE06": ["Our DFT code then relaxed the perfect cell and four of the defect's structures in HSE06, on the same lattice. The perfect cell's atoms moved by up to 0.02 Å, which gained 0.09 eV, and the defect's structures were given the same moves beforehand. The valence-band top and the gap of 0.74 eV are HSE06's by our DFT code for the crystal's own cell, whose atoms were relaxed likewise, but on a k-mesh and with its symmetry kept. That hardly changed the gap.", "A charge of +2 isn't counted, since its last carriers may belong to the host, and stay near the defect only in so small a cell. But it may be a real state of the defect.", "At each structure's end our DFT code searched for a lower electronic state, with the net spin free. The atoms were held in that search, so it can miss a state that is lower only once they have moved. For the states that count it found none more than 0.03 eV lower.", "With r²SCAN, VASP also relaxed the states that are stable or nearly so in a larger supercell, of 160 atoms whose images lie 14.1 Å apart, and corrected them likewise. That changed their energies by −0.10 eV at +2, −0.11 eV at +1, −0.11 eV at 0 and −0.12 eV at −1. In that cell they and the perfect crystal were last relaxed with four k-points in place of one, which by itself changed their energies by up to 0.02 eV, except that a state with a trapped or a widely spread carrier kept one, and takes that change from a state without it. HSE06 wasn't run in that cell, and its energies at those charges are given the same changes. Any other charge takes the change of the nearest one that was repeated.", "As the Fermi level rises through the gap, the defect's charge seems to go from +2 to +1, then 0, then −1. (+2/+1) isn't settled, and came out 0.01 eV above the valence-band top and 0.73 eV below the conduction-band bottom. (+1/0) lies 0.24 eV above the valence-band top and 0.50 eV below the conduction-band bottom. (0/−1) lies 0.45 eV above the valence-band top and 0.29 eV below the conduction-band bottom.", "Counting from the valence-band top, the study from r²SCAN's energies, in the same gap, has (+1/0) at 0.38 eV; (0/−1) at 0.48 eV.", "At a charge of +2, with one unpaired electron, it has 3 Si at 2.21 to 2.24 Å and 4 Ru at 2.47 to 2.70 Å, and one Si atom has moved 1.0 Å away from it. At a charge of +1, it has 3 Si at 2.23 Å and 3 Ru at 2.46 to 2.63 Å, and one Si atom has moved 0.9 Å away from it. At a charge of 0, with one unpaired electron and 65% of the atoms' spin on three Ru, it has 3 Si at 2.21 Å and 4 Ru at 2.46 to 2.69 Å. At a charge of −1, it has 3 Si at 2.23 Å and 3 Ru at 2.48 to 2.63 Å, and one Si atom has moved 0.9 Å away from it.", "The defect's own relaxation in HSE06 gained 0.08 eV at +2, 0.10 eV at +1, 0.07 eV at 0 and 0.05 eV at −1.", "At a charge of −1 the defect can capture a hole from the valence-band top, which frees 0.45 eV. The atoms then move, by 4.3 amu^½ Å in mass-weighted distance, and give 0.09 eV to phonons, so the emission peaks at 0.36 eV. They relax too little within the cell for the phonons' energy to be told from noise, but by a classical estimate the band is 0.16 eV wide at half its height at 300 K. As it came, that energy is 29 meV, for a Huang–Rhys factor of 3.1, which is only for information. The two states' parabolas cross 0.37 eV up, which is the classical barrier to capture without light. Any error in HSE06's gap passes into these energies. This isn't the light of a transition within Au's own d or f shells, which wasn't calculated. With so little relaxation the barrier can't be told from noise either. This hybrid's light, as it's calculated here, wasn't checked against measurement.", "Where Au has a partly filled d or f shell, its levels are less sure, since its starting structures and spins come from semilocal functionals, and a hybrid too can misplace such a shell. That near the valence-band top, and at so high a charge, (+2/+1) may not lie in the gap at all, given the error of the correction for the cell's size.", "The charge 0 is stable by only 0.11 eV, which is within this method's error, so it may not be stable at all."], "on DD-RSH-CAM": ["Our DFT code then relaxed the perfect cell and four of the defect's structures in DD-RSH-CAM, on the same lattice. The perfect cell's atoms moved by up to 0.01 Å, which gained 0.03 eV, and the defect's structures were given the same moves beforehand. The valence-band top and the gap of 0.47 eV are DD-RSH-CAM's by our DFT code for the crystal's own cell, whose atoms were relaxed likewise, but on a k-mesh and with its symmetry kept. That hardly changed the gap. DD-RSH-CAM's share of exact exchange falls from 100% at short range to 3% at long range, which is the inverse of the crystal's electronic permittivity, and is half way between at 0.3 Å. Where a band edge is made of d levels whose shell isn't full, DD-RSH-CAM's gap can be far too wide: by 1 to 3 eV in the monoxides from MnO to NiO (Liu et al., 2020, J. Phys.: Condens. Matter 32, 015502). In our tests it is 0.7 eV too wide in TiO₂, whose shell is empty, and in LiCoO₂, whose cobalt has no moment, it is 6.5 eV where HSE06 gives 4.2.", "At each structure's end our DFT code searched for a lower electronic state, with the net spin free. The atoms were held in that search, so it can miss a state that is lower only once they have moved. For the states that count it found none more than 0.03 eV lower.", "With r²SCAN, VASP also relaxed the states that are stable or nearly so in a larger supercell, of 160 atoms whose images lie 14.1 Å apart, and corrected them likewise. That changed their energies by −0.10 eV at +2, −0.11 eV at +1, −0.11 eV at 0 and −0.12 eV at −1. In that cell they and the perfect crystal were last relaxed with four k-points in place of one, which by itself changed their energies by up to 0.02 eV, except that a state with a trapped or a widely spread carrier kept one, and takes that change from a state without it. DD-RSH-CAM wasn't run in that cell, and its energies at those charges are given the same changes. Any other charge takes the change of the nearest one that was repeated.", "As the Fermi level rises through the gap, the defect's charge goes from +1 to 0, then −1. (+1/0) lies 0.09 eV above the valence-band top and 0.38 eV below the conduction-band bottom. (0/−1) lies 0.25 eV above the valence-band top and 0.22 eV below the conduction-band bottom.", "Counting from the valence-band top, the study from r²SCAN's energies, in HSE06's gap of 0.7 eV, has (+1/0) at 0.38 eV; (0/−1) at 0.48 eV. That puts (+1/0) 0.36 eV and (0/−1) 0.26 eV below HSE06's conduction-band bottom.", "At a charge of +1, it has 3 Si at 2.22 to 2.25 Å and 3 Ru at 2.46 to 2.64 Å, and one Si atom has moved 1.0 Å away from it. At a charge of 0, with one unpaired electron and 60% of the atoms' spin on three Ru, it has 3 Si at 2.23 Å and 4 Ru at 2.45 to 2.70 Å. At a charge of −1, it has 3 Si at 2.24 Å and 3 Ru at 2.48 to 2.65 Å, and one Si atom has moved 0.9 Å away from it.", "The defect's own relaxation in DD-RSH-CAM gained 0.04 eV at +2, 0.05 eV at +1, 0.04 eV at 0 and 0.03 eV at −1.", "At a charge of −1 the defect can capture a hole from the valence-band top, which frees 0.25 eV. The atoms then move, by 4.4 amu^½ Å in mass-weighted distance. Any error in DD-RSH-CAM's gap passes into these energies. With the atoms held, the captured hole's level lies near its band as the supercell's own run has that, which needn't be at the edge from which these energies count. So it may be mixed with that band's states, which would weaken the forces, and the relaxation energy, the phonons' energy, the Huang–Rhys factor, the barrier and any emission aren't settled. This isn't the light of a transition within Au's own d or f shells, which wasn't calculated. This hybrid's light, as it's calculated here, wasn't checked against measurement.", "Where Au has a partly filled d or f shell, its levels are less sure, since its starting structures and spins come from semilocal functionals, and a hybrid too can misplace such a shell.", "The charge 0 is stable by only 0.08 eV, which is within this method's error, so it may not be stable at all. The level (+1/0) lies so near the valence-band top that the charge +1 may not be stable."]}, "run_times": ["HSE06 single point, with a search for lower states, in our DFT code, 2 runs (72 to 73 atoms): 328 to 414 s each on 8 vCPUs (AMD EPYC).", "HSE06 relaxation, with a search for lower states, in our DFT code, 5 runs (72 to 73 atoms): 187 to 10,027 s each on 8 vCPUs (AMD EPYC, Intel Xeon).", "HSE06 band edges of the host in our DFT code (8 atoms): 9 s on 16 vCPUs (AMD EPYC).", "HSE06 relaxation of the host's own cell in our DFT code (8 atoms): 15 s on 8 vCPUs (AMD EPYC).", "HSE06 band edges of the host in our DFT code (8 atoms): 16 s on 8 vCPUs (Intel Xeon).", "DD-RSH-CAM single point, with a search for lower states, in our DFT code, 2 runs (72 to 73 atoms): 441 to 1,043 s each on 8 vCPUs (AMD EPYC, Intel Xeon).", "DD-RSH-CAM relaxation, with a search for lower states, in our DFT code, 5 runs (72 to 73 atoms): 166 to 3,083 s each on 8 vCPUs (AMD EPYC, Intel Xeon).", "DD-RSH-CAM band edges of the host in our DFT code (8 atoms): 11 s on 16 vCPUs (AMD EPYC).", "DD-RSH-CAM relaxation of the host's own cell in our DFT code (8 atoms): 20 s on 8 vCPUs (AMD EPYC).", "DD-RSH-CAM band edges of the host in our DFT code (8 atoms): 23 s on 8 vCPUs (AMD EPYC).", "HSE06 single point of a reference in our DFT code (1 atoms): 17 s on 8 vCPUs (Intel Xeon).", "r²SCAN single point, with a search for lower states, in our DFT code, 4 runs (72 to 73 atoms): 195 to 452 s each on 8 vCPUs (AMD EPYC, Intel Xeon).", "r²SCAN single point of a reference in our DFT code (1 atoms): 4 s on 8 vCPUs (AMD EPYC)."]}